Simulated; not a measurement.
{"formula": "Y2Ga3Ge2", "space_group": "C2/m", "property": "Bader charges", "method": {"name": "r²SCAN, with Bader's analysis of the density", "program": "our DFT code", "known_error": "In our tests on over 100 crystals, our DFT code's and VASP's mean charges of an element differed by 0.01 e in the median, and by about 0.3 e at most, in perchlorates, where our DFT code's match a calculation with all the electrons."}, "notes": ["Sites are numbered by element in the order of the structure's list, and are given only where an element's atoms differ by 0.05 e or more.", "A Bader charge is not an oxidation state: in a salt it's usually smaller, and in an alloy it also counts how the atoms share the space.", "Our own script averages the atoms' charges, and gives any maximum of the density on a bond between two like atoms of a non-metal or metalloid to those atoms.", "Electrons between the atoms, as in an electride, count as an atom's unless the density has a maximum there."], "values": {"mean_charges_e": {"Y": 1.57, "Ga": -0.33, "Ge": -1.07}, "charges_of_unlike_sites_e": {"Ga1": -0.45, "Ga2": -0.27}, "mean_basin_volumes_Å3": {"Y": 16.1, "Ga": 20.1, "Ge": 23.9}}, "structure": {"cell": {"a": 10.368, "b": 4.064, "c": 6.768, "beta": 100.98}, "sites": [["Y", "4i", 0.3848, 0, 0.693], ["Ga", "2a", 0, 0, 0], ["Ga", "4i", 0.3013, 0, 0.1296], ["Ge", "4i", 0.1001, 0, 0.6327]], "relaxed_in": "r²SCAN", "starting_structure": "a calculated one from the Alexandria database"}, "ground_state": {"method": "r²SCAN", "program": "our DFT code", "energy_above_hull_meV_per_atom": 65, "magnetic_order": "none"}, "run_times": {"this_property": ["Our DFT code, r²SCAN single point with Bader charges (7 atoms, 576 k-points): 27 s on 4 vCPUs (AMD EPYC)."]}}